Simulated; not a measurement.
{"formula": "CsRhF5", "space_group": "Imma", "property": "effective masses", "method": {"name": "r²SCAN without spin–orbit coupling or phonons, as the bare bands' conductivity masses, averaged over each edge's carriers at 300 K", "program": "The DFT code and BoltzTraP2 26.3.1"}, "notes": ["A carrier's mass is the harmonic mean over directions.", "The distance to the next band is the least at one k-point, among the states within 0.1 eV of the edge.", "The moments are held in their order, which a real crystal may have lost at 300 K. Another order, even of nearly the same energy, can halve or double a heavy mass.", "Values are capped at 50 mₑ. A heavier mass is only rough, and the interpolation's noise can make it far too light.", "The remaining notes are on the crystal's structure and ground state.", "r²SCAN can choose the wrong magnetic order, or give one to a crystal that really has none."], "caution": "Some of these results are doubtful; see the notes after them.", "values": {"electron_mass_mₑ": "over 50", "electron_masses_by_direction_mₑ": {"along c": "over 50", "along b": "over 50", "along a": "over 50"}, "electron_density_of_states_mass_mₑ": 40, "effective_density_of_conduction_states_at_300_K_per_cm3": 6.3e+21, "conduction_bottom_at": "Γ", "distance_to_the_next_conduction_band_of_its_spin_eV": 0.46, "hole_mass_mₑ": 5.5, "hole_masses_by_direction_mₑ": {"along a": 2.7, "along b": 5.6, "along c": "over 50"}, "hole_density_of_states_mass_mₑ": 9.9, "effective_density_of_valence_states_at_300_K_per_cm3": 7.8e+20, "valence_top_at": "Γ", "distance_to_the_next_valence_band_of_its_spin_eV": 0.06}, "structure": {"cell": {"a": 7.622, "b": 8.466, "c": 8.31}, "sites": [["Cs", "4e", 0, 0.25, 0.7149], ["Rh", "4c", 0.25, 0.25, 0.25], ["F", "4e", 0, 0.25, 0.3235], ["F", "8g", 0.25, 0.0267, 0.25], ["F", "8i", 0.196, 0.25, 0.0283]], "relaxed_in": "r²SCAN", "starting_structure": "a calculated one from the Alexandria database"}, "ground_state": {"method": "r²SCAN", "program": "dft", "energy_above_hull_meV_per_atom": 32, "magnetic_order": "antiferromagnetic"}, "notes_on_the_results": {"notes": ["Electrons, whose edge lies at Γ: 960 mₑ along c, 970 along b and 1600 along a, with a harmonic mean of 1100. Their density-of-states mass, with all bands and valleys, is 39.7 mₑ. At the edge's own wavevector, the next band of its spin lies 0.48 eV higher. Among the states within 0.1 eV of the edge, that vertical distance falls to about 0.46 eV.", "Holes, whose edge lies at Γ: 2.74 mₑ along a, 5.61 along b and 1800 along c, with a harmonic mean of 5.52. Their density-of-states mass, with all bands and valleys, is 9.87 mₑ. At the edge's own wavevector, the next band of its spin lies 0.25 eV lower. Among the states within 0.1 eV of the edge, that vertical distance falls to about 0.06 eV.", "The gap of these bands, 0.86 eV, is well under HSE06's, 2.65, so their edges may be other states than the real ones, or have other shapes.", "The remaining notes are on the crystal's structure and ground state.", "The crystal lies 32 meV per atom above another structure of this formula, one built by analogy in space group P2_12_12_1.", "Without a U, the gap in r²SCAN of a compound with moments on an open d shell can be several times too narrow.", "The ground state leaves out spin–orbit coupling, which is strong on Rh, and can change or remove the moments, and with them the order and any gap."], "on_the_method": {"known_error": "We have no test on magnets or on bands as narrow as its electrons' and holes', whose masses depend strongly on the functional, and whose real carriers often hop as small polarons."}}, "run_times": {"this_property": ["r²SCAN single point with band energies, 5 runs (14 atoms, 192 k-points, spin-polarised): from 13 s (bands at 1 k-point) to 62 s (bands at 292 k-points) on 16 vCPUs, summing to 2.7 min.", "BoltzTraP2, band interpolation and Boltzmann transport (14 atoms, 12 bands, 313 irreducible k-points): 6 s on 4 vCPUs (AMD EPYC).", "Together these used 44 vCPU-minutes."]}}